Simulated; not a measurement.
{"series": "A molecule parts over two of the surface's atoms (the etchant: HF; the surface: InP(100)-(2×2), ending in P dimers with one H each; the atoms to which its halves are drawn: In and PH)", "what_changes": "the proton's relay", "about": "These values are gathered from the members' own records, and the series may have further members that aren't given here. A pair of members is compared in the methods that have both. The methods disagree on it if two put it in opposite orders, each by more than any stated margin, and it's otherwise too close to tell if one is within that margin. Signs are counted likewise. A percentage is null where the mean size is within the margin. Agreement between methods doesn't show that they're right.", "quantities": [{"quantity": "the barrier from the lowest earlier minimum on the surface to the saddle, in eV", "methods_and_checks": ["Plane-wave PAW DFT on slabs in the DFT code, with no zero-point terms. A learned potential proposed the structures, r²SCAN+rVV10 converged them, and any other method is a single point on those. This sort of step hasn't been checked against measurements. Where 17 saddles from the same search were set against experiments, mostly for small molecules on silicon and metals, r²SCAN+rVV10's energy from the gas was off by 0.38 eV on average (70% of their mean size), and too low in 16. RPBE has no dispersion term, so can put a state that dispersion binds, as it does a large adsorbed molecule, far too high. The methods' agreement is therefore also counted without it."], "members": [{"member": "HF", "note": "On its path the second molecule reacts by itself, and relays no proton, and the first only takes its place afterwards.", "r²SCAN+rVV10": 0.76, "HSE06-D3(BJ)": 0.92, "rev-vdW-DF2": 0.74, "RPBE": 0.88, "ωB97M-V": 0.85}, {"member": "H₂O", "r²SCAN+rVV10": 0.79, "HSE06-D3(BJ)": 0.99, "rev-vdW-DF2": 0.76, "RPBE": 0.87}, {"member": "NH₃", "r²SCAN+rVV10": 0.74, "HSE06-D3(BJ)": 0.94, "rev-vdW-DF2": 0.75, "RPBE": 0.84, "ωB97M-V": 0.96}, {"member": "none", "r²SCAN+rVV10": 0.59, "HSE06-D3(BJ)": 0.73, "rev-vdW-DF2": 0.58, "RPBE": 0.64, "ωB97M-V": 0.72}]}, {"quantity": "the largest rise on the whole way from the reactants to the products, any desorption included, in eV", "methods_and_checks": ["Plane-wave PAW DFT on slabs in the DFT code, with no zero-point terms. A learned potential proposed the structures, r²SCAN+rVV10 converged them, and any other method is a single point on those. This sort of step hasn't been checked against measurements. Where 17 saddles from the same search were set against experiments, mostly for small molecules on silicon and metals, r²SCAN+rVV10's energy from the gas was off by 0.38 eV on average (70% of their mean size), and too low in 16. RPBE has no dispersion term, so can put a state that dispersion binds, as it does a large adsorbed molecule, far too high. The methods' agreement is therefore also counted without it."], "members": [{"member": "HF", "note": "On its path the second molecule reacts by itself, and relays no proton, and the first only takes its place afterwards.", "r²SCAN+rVV10": 0.76, "HSE06-D3(BJ)": 0.92, "rev-vdW-DF2": 0.74, "RPBE": 0.88, "ωB97M-V": 0.85}, {"member": "H₂O", "r²SCAN+rVV10": 0.79, "HSE06-D3(BJ)": 0.99, "rev-vdW-DF2": 0.76, "RPBE": 0.87}, {"member": "NH₃", "r²SCAN+rVV10": 0.74, "HSE06-D3(BJ)": 0.94, "rev-vdW-DF2": 0.75, "RPBE": 0.84, "ωB97M-V": 0.96}, {"member": "none", "r²SCAN+rVV10": 0.59, "HSE06-D3(BJ)": 0.73, "rev-vdW-DF2": 0.58, "RPBE": 0.64, "ωB97M-V": 0.72}]}, {"quantity": "the saddle's energy from the gas, in eV", "methods_and_checks": ["Plane-wave PAW DFT on slabs in the DFT code, with no zero-point terms. A learned potential proposed the structures, r²SCAN+rVV10 converged them, and any other method is a single point on those. This sort of step hasn't been checked against measurements. Where 17 saddles from the same search were set against experiments, mostly for small molecules on silicon and metals, r²SCAN+rVV10's energy from the gas was off by 0.38 eV on average (70% of their mean size), and too low in 16. RPBE has no dispersion term, so can put a state that dispersion binds, as it does a large adsorbed molecule, far too high. The methods' agreement is therefore also counted without it."], "members": [{"member": "HF", "note": "On its path the second molecule reacts by itself, and relays no proton, and the first only takes its place afterwards.", "r²SCAN+rVV10": -0.29, "HSE06-D3(BJ)": -0.03, "rev-vdW-DF2": -0.18, "RPBE": 0.35, "ωB97M-V": -0.06}, {"member": "H₂O", "r²SCAN+rVV10": -0.3, "HSE06-D3(BJ)": -0.01, "rev-vdW-DF2": -0.21, "RPBE": 0.36, "ωB97M-V": 0.07}, {"member": "NH₃", "r²SCAN+rVV10": -0.52, "HSE06-D3(BJ)": -0.21, "rev-vdW-DF2": -0.39, "RPBE": 0.21, "ωB97M-V": -0.16}, {"member": "none", "r²SCAN+rVV10": 0.21, "HSE06-D3(BJ)": 0.38, "rev-vdW-DF2": 0.25, "RPBE": 0.49, "ωB97M-V": 0.38}], "agreement": {"margin": 0.03, "all methods but RPBE": {"on_each_member's_sign": {"agree": 2, "disagree": 1, "too_close_to_tell": 1}, "on_each_pair's_order": {"agree": 5, "disagree": 0, "too_close_to_tell": 1}}, "all methods": {"on_each_member's_sign": {"agree": 1, "disagree": 3}, "on_each_pair's_order": {"agree": 5, "disagree": 0, "too_close_to_tell": 1}}, "HSE06-D3(BJ) against r²SCAN+rVV10": {"on_each_member's_sign": {"agree": 2, "disagree": 0, "too_close_to_tell": 2}, "on_each_pair's_order": {"agree": 5, "disagree": 0, "too_close_to_tell": 1}, "mean_difference": 0.258, "mean_absolute_difference_as_percent_of_the_mean_size": 78.0, "mean_absolute_difference_in_changes_between_members_as_percent_of_their_mean_size": 20.5}, "rev-vdW-DF2 against r²SCAN+rVV10": {"on_each_member's_sign": {"agree": 4, "disagree": 0}, "on_each_pair's_order": {"agree": 5, "disagree": 0, "too_close_to_tell": 1}, "mean_difference": 0.0925, "mean_absolute_difference_as_percent_of_the_mean_size": 28.0, "mean_absolute_difference_in_changes_between_members_as_percent_of_their_mean_size": 13.2}, "ωB97M-V against r²SCAN+rVV10": {"on_each_member's_sign": {"agree": 3, "disagree": 1}, "on_each_pair's_order": {"agree": 5, "disagree": 0, "too_close_to_tell": 1}, "mean_difference": 0.282, "mean_absolute_difference_as_percent_of_the_mean_size": 85.6, "mean_absolute_difference_in_changes_between_members_as_percent_of_their_mean_size": 33.2}, "RPBE against r²SCAN+rVV10": {"on_each_member's_sign": {"agree": 1, "disagree": 3}, "on_each_pair's_order": {"agree": 5, "disagree": 0, "too_close_to_tell": 1}, "mean_difference": 0.577, "mean_absolute_difference_as_percent_of_the_mean_size": 175.0, "mean_absolute_difference_in_changes_between_members_as_percent_of_their_mean_size": 62.3}}}, {"quantity": "the adsorption energy, in eV", "methods_and_checks": ["Plane-wave PAW DFT on slabs in the DFT code, with no zero-point terms. A learned potential proposed the structures, r²SCAN+rVV10 converged them, and any other method is a single point on those. This sort of step hasn't been checked against measurements. Where 17 saddles from the same search were set against experiments, mostly for small molecules on silicon and metals, r²SCAN+rVV10's energy from the gas was off by 0.38 eV on average (70% of their mean size), and too low in 16. RPBE has no dispersion term, so can put a state that dispersion binds, as it does a large adsorbed molecule, far too high. The methods' agreement is therefore also counted without it."], "members": [{"member": "HF", "note": "On its path the second molecule reacts by itself, and relays no proton, and the first only takes its place afterwards.", "HSE06-D3(BJ)": -0.95, "rev-vdW-DF2": -0.93, "RPBE": -0.53, "ωB97M-V": -0.91}, {"member": "H₂O", "HSE06-D3(BJ)": -1.0, "rev-vdW-DF2": -0.97, "RPBE": -0.51, "ωB97M-V": -0.98}, {"member": "NH₃", "HSE06-D3(BJ)": -1.15, "rev-vdW-DF2": -1.14, "RPBE": -0.62, "ωB97M-V": -1.12}, {"member": "none", "r²SCAN+rVV10": -0.38, "HSE06-D3(BJ)": -0.35, "rev-vdW-DF2": -0.33, "RPBE": -0.15, "ωB97M-V": -0.34}]}, {"quantity": "the reaction energy, in eV", "methods_and_checks": ["Plane-wave PAW DFT on slabs in the DFT code, with no zero-point terms. A learned potential proposed the structures, r²SCAN+rVV10 converged them, and any other method is a single point on those. This sort of step hasn't been checked against measurements. Where 17 saddles from the same search were set against experiments, mostly for small molecules on silicon and metals, r²SCAN+rVV10's energy from the gas was off by 0.38 eV on average (70% of their mean size), and too low in 16. RPBE has no dispersion term, so can put a state that dispersion binds, as it does a large adsorbed molecule, far too high. The methods' agreement is therefore also counted without it. A relay comes back unchanged, so it can't change this energy. Any differences here only show which forms of the surface and the product each case's search found."], "members": [{"member": "HF", "note": "On its path the second molecule reacts by itself, and relays no proton, and the first only takes its place afterwards.", "r²SCAN+rVV10": -0.66, "HSE06-D3(BJ)": -0.35, "rev-vdW-DF2": -0.52, "RPBE": -0.26, "ωB97M-V": -0.58}, {"member": "H₂O", "r²SCAN+rVV10": -0.66, "HSE06-D3(BJ)": -0.35, "rev-vdW-DF2": -0.52, "RPBE": -0.26, "ωB97M-V": -0.58}, {"member": "NH₃", "r²SCAN+rVV10": -0.66, "HSE06-D3(BJ)": -0.35, "rev-vdW-DF2": -0.52, "RPBE": -0.26, "ωB97M-V": -0.58}, {"member": "none", "note": "Its path ends as F (on 2 In) + *PH–H.", "r²SCAN+rVV10": -0.66, "HSE06-D3(BJ)": -0.35, "rev-vdW-DF2": -0.52, "RPBE": -0.26, "ωB97M-V": -0.58}], "agreement": {"margin": 0.03, "all methods but RPBE": {"on_each_member's_sign": {"agree": 4, "disagree": 0}, "on_each_pair's_order": {"agree": 0, "disagree": 0, "too_close_to_tell": 6}}, "all methods": {"on_each_member's_sign": {"agree": 4, "disagree": 0}, "on_each_pair's_order": {"agree": 0, "disagree": 0, "too_close_to_tell": 6}}, "HSE06-D3(BJ) against r²SCAN+rVV10": {"on_each_member's_sign": {"agree": 4, "disagree": 0}, "on_each_pair's_order": {"agree": 0, "disagree": 0, "too_close_to_tell": 6}, "mean_difference": 0.31, "mean_absolute_difference_as_percent_of_the_mean_size": 47.0, "mean_absolute_difference_in_changes_between_members_as_percent_of_their_mean_size": null}, "rev-vdW-DF2 against r²SCAN+rVV10": {"on_each_member's_sign": {"agree": 4, "disagree": 0}, "on_each_pair's_order": {"agree": 0, "disagree": 0, "too_close_to_tell": 6}, "mean_difference": 0.14, "mean_absolute_difference_as_percent_of_the_mean_size": 21.2, "mean_absolute_difference_in_changes_between_members_as_percent_of_their_mean_size": null}, "ωB97M-V against r²SCAN+rVV10": {"on_each_member's_sign": {"agree": 4, "disagree": 0}, "on_each_pair's_order": {"agree": 0, "disagree": 0, "too_close_to_tell": 6}, "mean_difference": 0.08, "mean_absolute_difference_as_percent_of_the_mean_size": 12.1, "mean_absolute_difference_in_changes_between_members_as_percent_of_their_mean_size": null}, "RPBE against r²SCAN+rVV10": {"on_each_member's_sign": {"agree": 4, "disagree": 0}, "on_each_pair's_order": {"agree": 0, "disagree": 0, "too_close_to_tell": 6}, "mean_difference": 0.4, "mean_absolute_difference_as_percent_of_the_mean_size": 60.6, "mean_absolute_difference_in_changes_between_members_as_percent_of_their_mean_size": null}}}]}